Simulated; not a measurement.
{"material": "BeAu on ZnO(0001)", "family": "contacts to zinc oxide and gallium oxide", "design": {"semiconductor": "ZnO", "face": "(0001)", "contact": "BeAu"}, "name": "BeAu on ZnO(0001)", "semiconductor": "ZnO", "semiconductor_face": "(0001)", "contact": "BeAu", "contact_structure": "relaxed from COD 1510595", "contact_space_group": "P2_13", "spin": "none, so any magnetic order is left out", "terminating_element": null, "segregated_element": null, "method": "Periodic cells of alternating semiconductor and contact, each with two interfaces and its own orientation of the contact, which takes the strain. The learned potential PET-MAD chose each cell's endings and arrangement. Our DFT code then relaxed all but the semiconductor's middle in r²SCAN (PAW, 480 eV). A barrier joins r²SCAN's Fermi level to the bulk's HSE06 band edges through the electrostatic potential in that middle, with spin–orbit coupling in the valence edge. It is the named face's, and the interface energy is the mean of that face's and the opposite one's. The interface energy is against the bulk semiconductor and the strained contact, whose strain energy is the learned potential's, at the chemical potentials given, which are in the middle of any range that is left free, and against the pure element for any added atoms. That with no reservoir has each cell at the potentials that favour it least, of those that the two crystals allow. A relaxation has settled once its forces are under 0.12 eV/Å and the next step promises under 0.03 eV, or once they are under 0.35 eV/Å and two steps have gained under 0.03 eV.", "check_against_measurements": {"summary": "This method failed its comparison with measurements on such contacts. Against published electron barriers of 28 contacts on ZnO and β-Ga₂O₃, it was 0.57 eV off (root mean square), and 0.28 eV too low on average. The difference between two contacts was 0.75 eV off, which is worse than the 0.25 eV of predicting none, as it makes barriers vary with the metal far more than measured ones do. Compounds and interface energies are unchecked. That comparison came before the search was made to favour stoichiometric faces, and a rerun of most of its cases was still worse than predicting none. The calculated gaps of ZnO and β-Ga₂O₃ are only 2.50 and 4.19 eV, against a measured 3.35 (as quoted in Allen's thesis, University of Canterbury, 2008) and 4.88 (as quoted by Mock et al., Physical Review B 96, 245205, 2017), so hole barriers are probably too low. So these values are this method's, and aren't known to be a real contact's.", "properties": {}}, "notes": ["on this polar face the barrier is rough, as the potential's slope in the semiconductor's middle is followed in a straight line to the face", "every interface is clean and at 0 K; the search lets the outer 3 to 4 Å of each crystal mix, which for a reactive metal can take up most or all of the contact, as that may be only 11 Å thick", "the search is short and can miss the lowest arrangement, and the barriers have no image lowering or band bending", "the k-mesh is shifted to leave out the zone's centre, so states at a band's very edge aren't sampled; a negative barrier means that the Fermi level lies in the band, and its size is rough", "VASP supplied the band edges' small steps from the k-mesh to the true extrema, and the spin–orbit shift", "in choosing the cells, any more or less O than a stoichiometric face has was priced at whichever end of the semiconductor's range of chemical potentials favours it least", "the search could add or remove outer atoms, so the element that meets the contact needn't be the one that usually ends this face"], "caution": "Some of these results are doubtful; see the notes after them.", "electron_barrier_eV": 0.52, "hole_barrier_eV": 1.98, "hse06_band_gap_eV": 2.5, "interface_energy_J_per_m2": -3.22, "interface_energy_with_no_reservoir_J_per_m2": -1.27, "values_are": "means over the cells", "cells_without_a_result": 0, "barrier_standard_error_eV": 0.27, "barrier_standard_error_is": "from the 0.27 eV by which such a contact's cells usually scatter", "chemical_potentials_against_the_elements_eV": {"Zn": -1.64, "O": -1.64, "Be": -0.13, "Au": -0.13}, "cells": [{"contact_face": "(111)", "contact_strains_percent": [-2.3, -2.3], "area_angstrom2": 36.3, "formula": "Au16Be21O37Zn32", "electron_barrier_eV": 0.52, "hole_barrier_eV": 1.98, "interface_energy_J_per_m2": -3.22, "rough_electron_barrier_at_the_opposite_face_eV": -0.48, "depth_of_the_deepest_atom_whose_bonding_differs_from_the_bulks_angstrom": 5.1, "k_mesh": [6, 6, 1], "largest_force_eV_per_angstrom": 0.073, "relaxation_settled": true, "thickest_mixed_layer_angstrom": 2.5, "contact_atoms": 37, "contact_atoms_over_3.6_angstrom_from_the_semiconductors": 18, "structure_from_the_learned_potential": {"lattice_angstrom": [[6.478, 0.0, 0.0], [-3.239, 5.61, 0.0], [-0.859, -1.987, 35.696]], "species": ["Be", "Be", "Be", "Au", "Au", "Au", "Au", "Be", "Be", "Be", "Be", "O", "O", "O", "O", "Zn", "Zn", "Zn", "Be", "O", "O", "O", "O", "Zn", "Zn", "Zn", "Zn", "O", "O", "O", "O", "Zn", "Zn", "Zn", "Zn", "O", "O", "O", "O", "Zn", "Zn", "Zn", "Zn", "O", "O", "O", "O", "Zn", "Zn", "Zn", "Zn", "O", "O", "O", "O", "Zn", "Zn", "Zn", "Zn", "O", "O", "O", "O", "Zn", "Zn", "Zn", "Zn", "Zn", "Zn", "O", "O", "O", "O", "Zn", "Zn", "Be", "Be", "O", "O", "O", "O", "Be", "Be", "O", "Be", "Zn", "Au", "Au", "Au", "Au", "Be", "Be", "Be", "Au", "Au", "Au", "Be", "Au", "Be", "Be", "Be", "Au", "Au", "Au", "Be", "Au"], "cartesian_positions_angstrom": [[3.263, 0.755, -14.627], [0.953, 2.442, -14.643], [-2.594, 5.213, -14.627], [3.183, 3.236, -13.563], [-0.402, 4.044, -13.57], [5.328, 1.137, -13.567], [1.622, 0.935, -12.845], [3.682, 0.09, -12.084], [1.323, 3.142, -12.082], [3.1, 5.182, -12.083], [4.866, 2.804, -12.062], [4.861, 2.808, -10.559], [0.342, 5.567, -10.532], [1.491, 3.124, -10.531], [3.032, 5.34, -10.532], [-1.503, 4.74, -10.087], [0.002, 1.74, -10.086], [3.128, 1.938, -10.087], [1.622, 4.676, -9.863], [1.62, 4.676, -8.256], [-1.588, 4.692, -8.146], [-0.001, 1.836, -8.145], [3.21, 1.89, -8.146], [4.858, 2.805, -7.515], [3.239, 5.575, -7.5], [3.27, 0.018, -7.5], [1.589, 2.823, -7.5], [-0.002, -0.008, -5.549], [4.857, 2.807, -5.555], [0.008, 5.615, -5.549], [1.611, 2.813, -5.549], [1.618, 4.676, -4.883], [3.235, 1.878, -4.895], [-1.613, 4.674, -4.895], [-0.006, 1.866, -4.895], [1.619, 4.675, -2.929], [3.239, 1.87, -2.929], [-1.619, 4.675, -2.929], [0.0, 1.87, -2.929], [0.0, 0.0, -2.296], [4.858, 2.805, -2.296], [0.0, 5.61, -2.296], [1.619, 2.805, -2.296], [0.0, 0.0, -0.316], [4.858, 2.805, -0.316], [0.0, 5.61, -0.316], [1.619, 2.805, -0.316], [1.619, 4.675, 0.316], [3.239, 1.87, 0.316], [-1.619, 4.675, 0.316], [0.0, 1.87, 0.316], [1.619, 4.675, 2.296], [3.239, 1.87, 2.296], [-1.619, 4.675, 2.296], [0.0, 1.87, 2.296], [0.0, 0.0, 2.929], [4.858, 2.805, 2.929], [0.0, 5.61, 2.929], [1.619, 2.805, 2.929], [-0.005, -0.022, 4.902], [4.898, 2.773, 4.924], [-0.066, 5.635, 4.933], [1.654, 2.817, 4.894], [1.568, 4.695, 5.44], [3.271, 1.891, 5.581], [-1.642, 4.619, 5.566], [0.064, 1.865, 5.65], [-0.166, 0.309, 7.631], [1.304, 2.807, 7.762], [1.488, 4.751, 7.456], [3.109, 1.946, 7.613], [-1.831, 4.696, 7.593], [-0.349, 1.85, 8.878], [-0.148, 5.652, 8.08], [4.542, 2.946, 8.542], [0.619, 1.841, 10.069], [-1.604, 5.011, 10.55], [1.541, 3.067, 10.077], [-0.227, 5.204, 9.99], [0.805, 0.62, 10.956], [4.23, 3.555, 10.64], [0.929, 4.47, 10.527], [2.721, 3.588, 10.933], [1.989, 4.836, 11.58], [6.181, 0.33, 11.964], [4.646, 2.928, 12.583], [-0.097, 1.647, 13.812], [2.254, 2.99, 13.701], [3.773, 0.472, 14.032], [-2.116, 4.698, 14.455], [3.474, 2.325, 15.555], [5.579, 0.468, 15.679], [-0.284, 5.055, 15.894], [1.817, 3.913, 16.436], [-0.871, 2.891, 16.466], [1.334, 1.129, 16.465], [4.005, 4.506, 17.167], [3.996, 0.812, 17.532], [0.144, 4.19, 18.342], [2.381, 2.45, 18.353], [-0.235, 1.39, 18.374], [-1.45, 5.839, 19.283], [2.38, 4.792, 19.264], [4.604, 3.021, 19.284], [4.007, 0.807, 20.097], [0.766, 2.691, 20.183]]}, "structure_relaxed_in_r2scan": {"lattice_angstrom": [[6.478, 0.0, 0.0], [-3.239, 5.61, 0.0], [-0.888, -1.935, 35.687]], "species": ["Be", "Be", "Be", "Au", "Au", "Au", "Au", "Be", "Be", "Be", "Be", "O", "O", "O", "O", "Zn", "Zn", "Zn", "Be", "O", "O", "O", "O", "Zn", "Zn", "Zn", "Zn", "O", "O", "O", "O", "Zn", "Zn", "Zn", "Zn", "O", "O", "O", "O", "Zn", "Zn", "Zn", "Zn", "O", "O", "O", "O", "Zn", "Zn", "Zn", "Zn", "O", "O", "O", "O", "Zn", "Zn", "Zn", "Zn", "O", "O", "O", "O", "Zn", "Zn", "Zn", "Zn", "Zn", "Zn", "O", "O", "O", "O", "Zn", "Zn", "Be", "Be", "O", "O", "O", "O", "Be", "Be", "O", "Be", "Zn", "Au", "Au", "Au", "Au", "Be", "Be", "Be", "Au", "Au", "Au", "Be", "Au", "Be", "Be", "Be", "Au", "Au", "Au", "Be", "Au"], "cartesian_positions_angstrom": [[3.328, 0.762, -14.569], [0.92, 2.482, -14.694], [-2.566, 5.183, -14.621], [3.15, 3.207, -13.531], [-0.43, 4.072, -13.574], [5.393, 1.174, -13.497], [1.626, 0.929, -12.833], [3.708, 0.092, -12.089], [1.303, 3.122, -12.081], [3.097, 5.175, -12.066], [4.844, 2.823, -12.037], [4.859, 2.822, -10.53], [0.34, 5.584, -10.521], [1.464, 3.118, -10.512], [3.051, 5.321, -10.503], [-1.481, 4.752, -10.072], [-0.012, 1.72, -10.097], [3.113, 1.959, -10.098], [1.616, 4.674, -9.866], [1.615, 4.677, -8.247], [-1.582, 4.694, -8.117], [-0.009, 1.83, -8.133], [3.204, 1.897, -8.137], [4.857, 2.804, -7.53], [3.238, 5.57, -7.509], [3.275, 0.028, -7.507], [1.579, 2.824, -7.514], [-0.003, -0.01, -5.542], [4.856, 2.806, -5.551], [0.01, 5.618, -5.541], [1.608, 2.814, -5.546], [1.617, 4.676, -4.89], [3.233, 1.882, -4.904], [-1.612, 4.675, -4.905], [-0.008, 1.865, -4.905], [1.619, 4.675, -2.929], [3.239, 1.87, -2.929], [-1.619, 4.675, -2.929], [0.0, 1.87, -2.929], [0.0, 0.0, -2.296], [4.858, 2.805, -2.296], [0.0, 5.61, -2.296], [1.619, 2.805, -2.296], [0.0, 0.0, -0.316], [4.858, 2.805, -0.316], [0.0, 5.61, -0.316], [1.619, 2.805, -0.316], [1.619, 4.675, 0.316], [3.239, 1.87, 0.316], [-1.619, 4.675, 0.316], [0.0, 1.87, 0.316], [1.619, 4.675, 2.296], [3.239, 1.87, 2.296], [-1.619, 4.675, 2.296], [0.0, 1.87, 2.296], [0.0, 0.0, 2.929], [4.858, 2.805, 2.929], [0.0, 5.61, 2.929], [1.619, 2.805, 2.929], [-0.002, 0.003, 4.894], [4.902, 2.784, 4.916], [-0.061, 5.64, 4.922], [1.669, 2.833, 4.875], [1.577, 4.708, 5.452], [3.273, 1.898, 5.589], [-1.645, 4.637, 5.574], [0.064, 1.887, 5.632], [-0.159, 0.292, 7.688], [1.306, 2.786, 7.766], [1.5, 4.741, 7.46], [3.125, 1.949, 7.606], [-1.83, 4.69, 7.591], [-0.371, 1.83, 8.921], [-0.141, 5.655, 8.075], [4.555, 2.942, 8.545], [0.632, 1.846, 10.083], [-1.59, 5.007, 10.537], [1.565, 3.065, 10.058], [-0.212, 5.19, 9.973], [0.836, 0.617, 10.948], [4.244, 3.559, 10.659], [0.957, 4.472, 10.502], [2.734, 3.586, 10.942], [2.005, 4.852, 11.549], [6.194, 0.342, 11.934], [4.748, 3.016, 12.603], [-0.097, 1.604, 13.797], [2.267, 2.928, 13.67], [3.807, 0.363, 14.071], [-2.175, 4.637, 14.529], [3.448, 2.224, 15.533], [5.572, 0.472, 15.723], [-0.366, 5.041, 15.932], [1.79, 3.874, 16.41], [-0.936, 2.874, 16.509], [1.283, 1.125, 16.466], [3.942, 4.514, 17.251], [3.968, 0.808, 17.555], [0.155, 4.181, 18.325], [2.394, 2.45, 18.358], [-0.238, 1.421, 18.394], [-1.458, 5.862, 19.304], [2.382, 4.818, 19.246], [4.606, 3.023, 19.302], [4.004, 0.806, 20.122], [0.78, 2.768, 20.205]]}}], "notes_on_the_results": {"notes": ["in cell 1 the two interfaces together hold much more O than the semiconductor's formula gives, as the search could add and remove atoms; a real contact with less O to draw on could have another barrier", "in its cell the two crystals have mixed, so the interface isn't abrupt: the barrier there is that of the mixed layer found, and not of the contact's own crystal and face, and the interface energy includes the heat of that reaction, as far as this thin cell and short search let it go", "the search could add or remove atoms at the chemical potentials given, as if from a reservoir, and the interface energy includes what that gained; had the two crystals been their only source, with pure elements left over, the same cells would give −1.27 J/m², or less if those elements reacted in turn"]}, "run_times": ["structure search with the learned potential PET-MAD (106 atoms): 458 s on 16 vCPUs (Intel Xeon).", "r²SCAN relaxation in our DFT code (106 atoms): 50 s on 16 vCPUs (AMD EPYC).", "r²SCAN single point in our DFT code (106 atoms): 411 s on 16 vCPUs (AMD EPYC)."]}